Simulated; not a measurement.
{"material": "amorphous SiO₂/largely crystalline HfO₂ with an oxide layer of 50% Ge and 50% Tl", "family": "dipole layers between amorphous silica and largely crystalline hafnia", "design": {"dopant": "Tl", "codopant": "Ge", "share": 50}, "added_cations_1e14_per_cm2": {"Ge": 3.63, "Tl": 3.63}, "method": "Learned potentials made this structure. NEP89 quenched the two films, and PET-MAD relaxed them, and then, with every mass set to 25 u, melted the middle of the stack at 5000 K, held it at 3200 K for 4.5 ps, cooled it to 1400 K in 9 ps and then to 100 K, and relaxed it. r²SCAN at 500 eV (PAW, Γ point, dipole correction) then relaxed it for up to 12 steps, towards 0.12 eV/Å. Atoms tagged 0 stayed where the potentials put them, and those tagged 2 moved as one body. The undoped stacks' and crystalline oxides' values were calculated beforehand in the DFT code, with the same PAW files. A threshold shift is the vacuum step of a blank, which is the same stack with a layer of HfO₂, less this stack's.", "check_against_measurements": "This method missed its check: for six elements, differences between mean shifts were 0.32 V off, where 0.25 was allowed and predicting no change gives 0.44. That supports a large change's direction, and not its size. The other quantities are unchecked. No measured shift was compared for Ge. No measured shift was compared for Tl.", "limits": "There is no silicon channel, gate metal or fixed charge, and the layer was put at the interface by hand. The potentials have no explicit long-range electrostatics. PET-MAD's energies favour large dipoles more than r²SCAN's do, so it probably exaggerates differences between layers. The slab's free faces can set its gap. The melt's height is fixed by an assumed volume for each oxide, which the added thickness mostly repeats.", "note": "This is one small glass. Its step scatters from glass to glass by 0.6 to 1.2 V, depending on the layer, so only the mean of many is a prediction. A state's shares are as the DFT code divides it among the atoms, and another division would give other shares.", "zero_of_the_shifts": "The blank only adds HfO₂ to HfO₂, which should shift nothing, yet its vacuum step lies 0.26 ± 0.05 V from that of the stack with no layer, for an unknown cause. So the zero of these shifts is unsure by about that much, and those from the blank were mostly more negative than the measured ones.", "threshold_shift_of_all_cells_V": {"mean": -0.809, "standard_error": 0.084, "cells": 128, "mean_from_the_stack_with_no_layer": -0.544}, "r2SCAN": {"vacuum_step_hafnia_less_silica_eV": -0.502, "slab_gap_eV": 3.692, "highest_filled_state_shares": {"O": 0.68, "Si": 0.02, "Hf": 0.01, "Tl": 0.28, "Ge": 0.01}, "lowest_empty_state_shares": {"O": 0.48, "Si": 0.02, "Hf": 0.35, "Tl": 0.04, "Ge": 0.12}, "threshold_shift_V": -0.867, "largest_force_left_eV_per_angstrom": 0.091, "dopants": {"Ge": {"effective_coordination_number": 3.94, "oxygen_bond_angstrom": 1.752, "share_of_its_oxygens_on_Si": 0.07, "share_of_its_oxygens_on_Hf": 0.8}, "Tl": {"effective_coordination_number": 3.71, "oxygen_bond_angstrom": 2.668, "share_of_its_oxygens_on_Si": 0.4, "share_of_its_oxygens_on_Hf": 0.67}}, "Si_O_Si_bridges": 45, "oxygens_on_one_Si": 6, "O_O_bonds": 0}, "structure_from_the_learned_potentials": {"cell_angstrom": [10.5, 10.5, 29.0], "elements": "O O Si O O O O Si Si O O Si O O O Si O O Si Si Si O O Si O O O Si O O Si Si O O O O O Si Si O O O Si Si O O Si O O Si O O O O O O O O O Si O Si Si O O O O Si Si O O Si Hf O O O Hf Hf O O O Hf O Hf O Hf Hf O O Hf Hf O O O O Hf O O O O Hf Hf O Hf Hf O O O O O O O O O Hf Hf Hf Hf O O O O O Hf O O Hf O O O O Hf O O O Hf Hf O O O Hf O O O Tl O Tl Ge O Ge O Tl O Tl O O Ge O O O O Ge", "tags": "100010111010110001101101111100110011101101010001000101011110010100001000112212121111212222222122211212122112112211121222122111111112122211221221111111111111111111", "positions_angstrom": [[9.637, 2.458, 10.767], [0.514, 7.755, 7.963], [7.578, 5.099, 6.002], [5.448, 2.96, 7.356], [0.004, 2.554, 13.257], [6.96, 9.418, 5.784], [9.298, 7.723, 11.772], [9.525, 3.276, 12.192], [2.637, 0.552, 9.405], [1.35, 4.02, 5.417], [9.928, 10.267, 10.981], [0.034, 3.964, 6.402], [1.244, 1.306, 9.711], [5.154, 9.62, 12.284], [3.249, 5.728, 5.647], [6.077, 6.374, 8.255], [7.47, 6.648, 5.428], [9.932, 6.191, 9.759], [10.167, 1.095, 10.048], [3.808, 7.034, 6.412], [6.462, 3.138, 13.09], [8.051, 3.089, 12.834], [5.039, 7.69, 5.583], [9.488, 5.484, 16.198], [1.2, 6.566, 11.756], [7.825, 9.087, 9.942], [6.501, 0.714, 10.64], [5.066, 4.858, 10.703], [6.71, 7.757, 7.688], [0.316, 5.029, 7.593], [6.566, 10.042, 9.501], [4.212, 9.292, 10.984], [4.504, 6.445, 7.785], [2.979, 3.756, 7.488], [9.68, 4.16, 15.291], [3.238, 0.07, 10.821], [9.698, 4.906, 12.0], [4.164, 3.02, 8.313], [10.118, 6.341, 11.365], [10.336, 5.134, 17.619], [4.05, 3.232, 5.165], [2.03, 6.188, 9.348], [5.555, 2.891, 5.749], [8.731, 9.2, 11.303], [9.461, 0.794, 8.595], [3.743, 1.508, 8.721], [9.966, 0.881, 7.066], [5.2, 9.163, 9.685], [0.534, 10.145, 6.753], [2.902, 4.169, 5.897], [2.411, 9.718, 8.493], [5.978, 5.956, 9.853], [6.595, 4.036, 5.237], [5.823, 4.102, 11.923], [0.008, 2.388, 6.789], [6.142, 3.696, 14.554], [7.766, 9.864, 12.474], [3.712, 5.529, 11.322], [3.272, 8.0, 11.052], [0.559, 6.25, 8.604], [9.084, 4.483, 5.836], [6.382, 0.214, 12.185], [1.488, 8.949, 7.407], [4.551, 3.752, 9.67], [8.576, 0.774, 6.256], [6.12, 1.372, 5.574], [6.996, 5.216, 7.537], [7.029, 0.372, 6.51], [2.562, 6.567, 10.846], [2.605, 8.134, 6.521], [6.599, 0.377, 8.135], [6.583, 7.89, 6.064], [1.984, 1.956, 18.034], [3.514, 0.677, 17.988], [6.545, 5.615, 23.827], [1.626, 0.367, 22.021], [4.212, 3.856, 19.709], [2.737, 9.114, 22.303], [1.008, 0.109, 18.451], [9.403, 3.866, 21.823], [3.042, 5.671, 20.16], [1.735, 5.727, 18.305], [8.818, 10.404, 18.065], [9.676, 3.99, 19.703], [4.103, 2.117, 23.792], [9.929, 2.237, 15.18], [0.151, 0.364, 23.408], [4.156, 0.368, 21.827], [9.352, 2.117, 23.783], [2.74, 2.117, 22.312], [7.987, 5.615, 22.3], [9.35, 5.62, 23.779], [6.546, 9.11, 23.828], [3.031, 2.062, 20.164], [1.294, 2.115, 23.835], [5.402, 0.362, 23.412], [4.154, 3.864, 21.828], [0.255, 9.148, 20.345], [7.192, 9.299, 16.351], [6.872, 3.863, 22.021], [4.554, 7.253, 19.69], [5.4, 7.362, 23.406], [8.161, 3.891, 18.451], [5.401, 3.863, 23.413], [7.989, 2.114, 22.305], [8.304, 5.707, 20.175], [3.032, 9.091, 20.046], [1.623, 3.865, 22.022], [8.448, 7.426, 18.3], [5.499, 9.099, 19.923], [9.401, 7.364, 21.816], [6.873, 0.364, 22.018], [2.708, 3.888, 18.302], [6.178, 0.395, 18.291], [7.04, 2.233, 18.342], [0.148, 3.865, 23.411], [7.072, 9.041, 18.529], [2.737, 5.617, 22.306], [1.293, 5.618, 23.829], [9.405, 0.369, 21.821], [0.873, 7.676, 18.407], [4.151, 7.362, 21.822], [6.546, 2.111, 23.832], [4.564, 0.478, 19.664], [8.309, 1.948, 20.084], [0.284, 2.326, 19.316], [9.771, 0.451, 19.739], [5.571, 2.309, 19.82], [3.607, 2.994, 15.687], [0.388, 5.595, 19.983], [0.956, 2.101, 16.348], [0.148, 7.364, 23.403], [8.267, 9.163, 20.212], [1.62, 7.365, 22.011], [4.103, 9.113, 23.778], [7.987, 9.114, 22.298], [7.192, 5.761, 18.337], [5.692, 3.622, 17.558], [6.871, 7.364, 22.01], [1.295, 9.112, 23.828], [9.728, 7.343, 19.794], [9.352, 9.116, 23.773], [4.101, 5.618, 23.783], [9.85, 6.833, 15.435], [2.109, 4.338, 14.237], [2.136, 5.881, 16.27], [4.576, 0.032, 15.592], [8.381, 0.043, 16.315], [5.559, 5.423, 19.675], [3.63, 6.829, 16.263], [8.046, 1.814, 16.425], [0.933, 8.437, 14.638], [9.593, 0.148, 15.104], [7.339, 7.249, 14.626], [5.942, 7.39, 18.142], [3.65, 8.269, 15.39], [5.012, 3.92, 15.916], [7.861, 5.553, 16.482], [4.953, 5.702, 15.942], [3.386, 7.093, 18.058], [6.046, 1.534, 13.048], [1.554, 9.111, 19.135]]}, "structure_after_r2SCAN": {"cell_angstrom": [10.5, 10.5, 29.0], "elements": "O O Si O O O O Si Si O O Si O O O Si O O Si Si Si O O Si O O O Si O O Si Si O O O O O Si Si O O O Si Si O O Si O O Si O O O O O O O O O Si O Si Si O O O O Si Si O O Si Hf O O O Hf Hf O O O Hf O Hf O Hf Hf O O Hf Hf O O O O Hf O O O O Hf Hf O Hf Hf O O O O O O O O O Hf Hf Hf Hf O O O O O Hf O O Hf O O O O Hf O O O Hf Hf O O O Hf O O O Tl O Tl Ge O Ge O Tl O Tl O O Ge O O O O Ge", "tags": "100010111010110001101101111100110011101101010001000101011110010100001000112212121111212222222122211212122112112211121222122111111112122211221221111111111111111111", "positions_angstrom": [[9.587, 2.535, 10.675], [0.514, 7.755, 7.963], [7.578, 5.099, 6.002], [5.448, 2.96, 7.356], [0.125, 2.768, 13.072], [6.96, 9.418, 5.784], [9.321, 7.808, 11.739], [9.51, 3.374, 12.094], [2.628, 0.559, 9.403], [1.35, 4.02, 5.417], [9.931, 10.345, 10.983], [0.034, 3.964, 6.402], [1.244, 1.344, 9.693], [5.159, 9.647, 12.263], [3.249, 5.728, 5.647], [6.077, 6.374, 8.255], [7.47, 6.648, 5.428], [9.922, 6.239, 9.736], [10.164, 1.154, 10.03], [3.808, 7.034, 6.412], [6.491, 3.168, 13.065], [8.096, 3.099, 12.856], [5.039, 7.69, 5.583], [9.647, 5.861, 15.949], [1.186, 6.56, 11.732], [7.832, 9.126, 9.93], [6.479, 0.736, 10.617], [5.074, 4.872, 10.693], [6.71, 7.757, 7.688], [0.316, 5.029, 7.593], [6.553, 10.05, 9.5], [4.203, 9.301, 10.984], [4.504, 6.445, 7.785], [2.979, 3.756, 7.488], [9.852, 4.514, 15.072], [3.214, 0.069, 10.821], [9.563, 5.004, 11.929], [4.164, 3.02, 8.313], [10.095, 6.409, 11.34], [10.492, 5.573, 17.386], [4.05, 3.232, 5.165], [2.03, 6.184, 9.34], [5.555, 2.891, 5.749], [8.739, 9.273, 11.286], [9.461, 0.794, 8.595], [3.743, 1.508, 8.721], [9.966, 0.881, 7.066], [5.188, 9.17, 9.678], [0.534, 10.145, 6.753], [2.902, 4.169, 5.897], [2.411, 9.718, 8.493], [5.982, 5.972, 9.848], [6.595, 4.036, 5.237], [5.871, 4.124, 11.887], [0.008, 2.388, 6.789], [6.105, 3.7, 14.513], [7.773, 9.928, 12.45], [3.714, 5.532, 11.307], [3.266, 8.003, 11.047], [0.559, 6.25, 8.604], [9.084, 4.483, 5.836], [6.374, 0.246, 12.162], [1.488, 8.949, 7.407], [4.557, 3.766, 9.659], [8.576, 0.774, 6.256], [6.12, 1.372, 5.574], [6.996, 5.216, 7.537], [7.029, 0.372, 6.51], [2.559, 6.57, 10.839], [2.605, 8.134, 6.521], [6.599, 0.377, 8.135], [6.583, 7.89, 6.064], [2.322, 2.384, 17.676], [3.768, 0.988, 17.774], [6.816, 6.039, 23.573], [1.897, 0.791, 21.767], [4.458, 4.281, 19.473], [3.008, 9.538, 22.049], [1.272, 0.554, 18.178], [9.674, 4.289, 21.568], [3.29, 6.112, 19.915], [1.928, 6.131, 18.062], [9.08, 10.75, 17.815], [9.931, 4.4, 19.439], [4.374, 2.541, 23.537], [10.031, 2.57, 15.008], [0.421, 0.787, 23.154], [4.427, 0.791, 21.573], [9.622, 2.54, 23.528], [3.011, 2.54, 22.058], [8.258, 6.038, 22.045], [9.621, 6.043, 23.524], [6.817, 9.534, 23.573], [3.298, 2.474, 19.888], [1.565, 2.539, 23.581], [5.672, 0.785, 23.158], [4.424, 4.288, 21.574], [0.52, 9.592, 20.086], [7.331, 9.679, 16.145], [7.143, 4.286, 21.766], [4.764, 7.655, 19.417], [5.671, 7.786, 23.151], [8.366, 4.304, 18.233], [5.672, 4.287, 23.159], [8.26, 2.538, 22.051], [8.568, 6.136, 19.929], [3.271, 9.468, 19.782], [1.894, 4.289, 21.768], [8.676, 7.834, 18.05], [5.737, 9.487, 19.69], [9.671, 7.787, 21.562], [7.144, 0.787, 21.764], [2.906, 4.33, 18.12], [6.444, 0.808, 18.103], [7.262, 2.65, 18.182], [0.419, 4.288, 23.156], [7.294, 9.428, 18.314], [3.008, 6.04, 22.051], [1.564, 6.041, 23.575], [9.676, 0.792, 21.566], [1.125, 8.108, 18.151], [4.422, 7.786, 21.567], [6.816, 2.535, 23.577], [4.822, 0.884, 19.443], [8.578, 2.36, 19.833], [0.535, 2.765, 18.998], [10.05, 0.886, 19.464], [5.825, 2.72, 19.643], [3.658, 3.125, 15.896], [0.634, 6.015, 19.73], [1.087, 2.453, 16.105], [0.419, 7.788, 23.148], [8.529, 9.562, 19.962], [1.891, 7.789, 21.756], [4.374, 9.536, 23.523], [8.258, 9.537, 22.043], [7.428, 6.175, 18.144], [5.837, 4.054, 17.449], [7.142, 7.788, 21.756], [1.566, 9.535, 23.573], [9.973, 7.785, 19.539], [9.623, 9.539, 23.519], [4.372, 6.041, 23.529], [9.969, 7.188, 15.124], [2.215, 4.464, 14.141], [2.218, 6.218, 15.996], [4.736, 0.268, 15.442], [8.536, 0.405, 16.107], [5.808, 5.855, 19.476], [3.738, 7.115, 15.94], [8.212, 2.179, 16.244], [1.001, 8.798, 14.373], [9.696, 0.494, 14.847], [7.36, 7.556, 14.481], [6.159, 7.78, 17.886], [3.822, 8.529, 15.037], [5.042, 4.145, 15.859], [8.019, 5.922, 16.257], [4.956, 5.883, 15.555], [3.624, 7.397, 17.736], [6.053, 1.579, 13.002], [1.803, 9.557, 18.862]]}, "run_times": ["melt and quench of 2 cells with the learned potential PET-MAD, 64 runs (162 atoms): 2,270 to 5,699 s each on 4 vCPUs (AMD EPYC, Intel Xeon).", "r²SCAN relaxation, 128 runs (162 atoms): 89 to 699 s each on 16 vCPUs (AMD EPYC, Intel Xeon).", "HSE06 single point, 4 runs (162 atoms): 408 to 1,136 s each on 16 vCPUs (AMD EPYC, Intel Xeon)."]}